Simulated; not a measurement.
{"formula": "BaIn2O4", "space_group": "Pnma", "property": "spin–orbit splittings at the band edges", "method": {"name": "r²SCAN with spin–orbit coupling", "program": "dft", "known_error": "In our tests on 11 semiconductors with no atom heavier than tellurium, r²SCAN's split-off energies were typically 5% under the measured ones (in Carrier and Wei, arXiv:cond-mat/0403409), while its gaps are usually too narrow, and its spin splittings have had only one test against measurement (Sakano et al., arXiv:1205.3005)."}, "notes": ["The bands, and so the gap, were made self-consistent with spin–orbit coupling, with no atom moved.", "The crystal has an inversion, which with time reversal keeps every level twofold, so no band's spins are split.", "Coordinates of k are in the reciprocal axes of the conventional cell.", "The remaining notes are on the crystal's structure and ground state.", "The gap in r²SCAN is typically 20 to 30% too narrow, by our tests."], "values": {"r²SCAN_gap_without_the_coupling_eV": 2.5, "r²SCAN_gap_with_the_coupling_eV": 2.5, "valence_top_at": "near k = (0.21, 0.46, 0)", "conduction_bottom_at": "Γ", "valence_spin_splitting_meV": 0, "valence_spin_splitting_coefficient_α_eV_Å": 0, "conduction_spin_splitting_meV": 0, "conduction_spin_splitting_coefficient_α_eV_Å": 0}, "measured": ["Measured on BaIn2O4 (monoclinic, P21/c): band gap 2.8 eV (powder, diffuse reflectance)."], "structure": {"cell": {"a": 10.158, "b": 3.328, "c": 11.761}, "sites": [["Ba", "4c", 0.2451, 0.25, 0.1514], ["In", "4c", 0.0701, 0.25, 0.3906], ["In", "4c", 0.0793, 0.25, 0.8937], ["O", "4c", 0.0716, 0.25, 0.5744], ["O", "4c", 0.2934, 0.25, 0.8471], ["O", "4c", 0.3857, 0.25, 0.5153], ["O", "4c", 0.4786, 0.25, 0.2825]], "relaxed_in": "r²SCAN", "starting_structure": "a calculated one from the Alexandria database"}, "ground_state": {"method": "r²SCAN", "program": "dft", "energy_above_hull_meV_per_atom": 0, "magnetic_order": "none"}, "notes_on_the_results": {"notes": ["Without the coupling, neither edge is a threefold level that lies clear of the other bands, so no split-off energy is given."]}, "run_times": {"this_property": ["r²SCAN+SOC single point with band energies (28 atoms, 24 k-points, with a search for the band edges over many further k-points): 46 s on 16 vCPUs (AMD EPYC)."]}}